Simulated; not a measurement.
{"formula": "ZnIn4P4S", "space_group": "R3m", "property": "core-level binding energy in X-ray photoemission", "of": {"line": "S 2p3/2"}, "method": {"name": "HSE06 without the valence electrons' spin–orbit coupling, with a core electron taken out of one atom in a supercell of 90 atoms, and the valence electrons relaxed (ΔSCF)", "program": "dft", "known_error": "In our tests without moments, this calculation in HSE06 missed 25 measured lines of B to Ti by 0.45 eV on average, mostly on the low side."}, "notes": ["The hole leaves the supercell charged. The DFT code adds 0.17 eV for its periodic images, with the electrons' permittivity of 8.5 to 8.8 that it gives in r²SCAN.", "Counted from the valence band's top, an energy tells as much of that top as of the atom's charge, and a spectrum that is counted from the Fermi level would lie higher.", "The energies are the calculation's own, with no measured line to set their scale. In the supercell, the DFT code's search for a lower state of the electrons was off. Satellites, vibrations and surfaces are left out."], "caution": "The crystal's structure or ground state is in some doubt; see the notes after the results.", "structure": {"cell": {"a": 4.113, "c": 50.026}, "sites": [["Zn", "3a", 0, 0, 0], ["In", "3a", 0, 0, 0.2001], ["In", "3a", 0, 0, 0.3966], ["In", "3a", 0, 0, 0.6015], ["In", "3a", 0, 0, 0.7983], ["P", "3a", 0, 0, 0.0461], ["P", "3a", 0, 0, 0.2513], ["P", "3a", 0, 0, 0.4478], ["P", "3a", 0, 0, 0.8495], ["S", "3a", 0, 0, 0.6516]], "relaxed_in": "r²SCAN+rVV10", "starting_structure": "a calculated one, made by putting other elements into a structure from the Materials Project or the Crystallography Open Database and relaxing it with the learned potential PET-OMat"}, "values": {"binding_energy_from_the_valence_band_top_eV": 161.26, "counted_from": "the valence band's top"}, "ground_state": {"method": "r²SCAN+rVV10", "program": "dft", "energy_above_hull_meV_per_atom": 38, "magnetic_order": "none"}, "notes_on_the_results": {"notes": ["The same calculation in plain r²SCAN gives 163.55 eV. Part of that difference is the core's own, and alike in all of the element's crystals.", "The remaining notes are on the crystal's structure and ground state.", "At its size, the gap in r²SCAN+rVV10 is typically 20 to 40% too narrow, by our tests, and can be under half the real one."]}, "run_times": {"this_property": ["HSE06 single point (10 atoms, 36 k-points): 17 s on 16 vCPUs (AMD EPYC).", "r²SCAN DFPT permittivity and Born charges with their ground state (10 atoms, 169 k-points, 675-point k-mesh for the density and further k-points of its own for the field's response): 91 s on 16 vCPUs (AMD EPYC).", "pydefect, image-charge correction: 2 s on 4 vCPUs (AMD EPYC).", "HSE06 ΔSCF core-level binding energy from a ground state and a spin-polarised core-hole run (90 atoms, 4 k-points): 1.7 h on 32 vCPUs (Intel Xeon).", "r²SCAN+rVV10 single point (10 atoms, 36 k-points): 10 s on 4 vCPUs (AMD EPYC).", "r²SCAN single point (10 atoms, 36 k-points): 11 s on 4 vCPUs (AMD EPYC).", "r²SCAN ΔSCF core-level binding energy from a ground state and a spin-polarised core-hole run (90 atoms, 4 k-points): 2.6 min on 16 vCPUs (AMD EPYC).", "Together these used 55 vCPU-hours."]}}